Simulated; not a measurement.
{"formula": "Bi2TeSe2", "space_group": "Immm", "property": "large polarons", "method": {"name": "r²SCAN+rVV10, by Fröhlich's model and Feynman's solution of it, from the band masses, the Born charges and the vibrations at Γ, with the response to a field in r²SCAN", "program": "dft", "known_error": "In our tests on six simple semiconductors and halides, the electrons' coupling lay within 20% of the value that follows from measurements in five (listed by Devreese, arXiv:cond-mat/0004497) and was half of it in CuCl (whose measured phonon we took from memory), and holes, edges of d or f bands and compounds of Pb, Bi or Po weren't tested."}, "notes": ["The values leave out spin–orbit coupling.", "The remaining notes are on the crystal's structure and ground state.", "Without spin–orbit coupling, the gap in r²SCAN+rVV10 of a compound of Pb, Bi or Po can be far wider than the real one, as it is in PbTe and Bi₂Te₃.", "With spin–orbit coupling a gap in r²SCAN+rVV10 is usually too narrow, so it needn't be nearer the real one than the gap without."], "caution": "Some of these results are doubtful; see the notes after them.", "structure": {"cell": {"a": 4.267, "b": 5.841, "c": 13.392}, "sites": [["Bi", "4i", 0, 0, 0.1681], ["Te", "2b", 0, 0.5, 0.5], ["Se", "4j", 0.5, 0, 0.3177]], "relaxed_in": "r²SCAN+rVV10", "starting_structure": "a calculated one from the Alexandria database"}, "values": {"electron_frohlich_coupling": null, "electron_polaron_binding_meV": null, "electron_polaron_mass_m_e": null, "hole_frohlich_coupling": null, "hole_polaron_binding_meV": null, "hole_polaron_mass_m_e": null, "mean_longitudinal_polar_phonon_meV": null}, "ground_state": {"method": "r²SCAN+rVV10", "program": "dft", "energy_above_hull_meV_per_atom": 110, "magnetic_order": "none"}, "notes_on_the_results": {"notes": ["A vibration at Γ is imaginary, at 29i cm⁻¹, so the crystal would distort. That vibration's kinetic energy is 59% Te and 34% Bi. The model can't be solved with that vibration. ε∞, which doesn't depend on the vibrations, is 23.24.", "The remaining notes are on the crystal's structure and ground state.", "Another structure of this formula, one from the Materials Project in space group R3m, lies 109 meV per atom below the crystal."]}, "run_times": {"this_property": ["r²SCAN+rVV10 finite-difference Γ-point phonons with their ground state, 2 runs (5 atoms): 39 s (240 k-points) and 63 s (960 k-points) on 16 vCPUs (AMD EPYC).", "r²SCAN DFPT permittivity and Born charges with their ground state (5 atoms, 240 k-points, 810-point k-mesh for the density and further k-points of its own for the field's response): 58 s on 16 vCPUs (AMD EPYC).", "r²SCAN+rVV10 single point with band energies, 5 runs (5 atoms, 144 k-points): from 14 s (bands at 15 k-points) to 20 s (bands at 91 k-points) on 4 vCPUs (Intel Xeon), summing to 81 s.", "Together these used 48 vCPU-minutes."]}}